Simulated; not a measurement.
{"material": "amorphous SiO₂/largely crystalline HfO₂ with an oxide layer of 50% Nb and 50% Tb", "family": "dipole layers between amorphous silica and largely crystalline hafnia", "design": {"dopant": "Nb", "codopant": "Tb", "share": 50}, "added_cations_1e14_per_cm2": {"Nb": 3.63, "Tb": 3.63}, "method": "Learned potentials made this structure. NEP89 quenched the two films, and PET-MAD relaxed them, and then, with every mass set to 25 u, melted the middle of the stack at 5000 K, held it at 3200 K for 4.5 ps, cooled it to 1400 K in 9 ps and then to 100 K, and relaxed it. r²SCAN in our DFT code at 500 eV (PAW, Γ point, dipole correction) then relaxed it for up to 12 steps, towards 0.12 eV/Å. Atoms tagged 0 stayed where the potentials put them, and those tagged 2 moved as one body. The undoped stacks' and crystalline oxides' values were calculated beforehand in our DFT code, with the same PAW files. A threshold shift is the vacuum step of a blank, which is the same stack with a layer of HfO₂, less this stack's. The learned potential is poor for open 4f shells, so it melted Y in place of Tb, and only the DFT relaxation tells the two apart. There Tb is trivalent, with its 4f electrons held in the core, so their levels are left out of the gap.", "check_against_measurements": "This method missed its check: for six elements, differences between mean shifts were 0.32 V off, where 0.25 was allowed and predicting no change gives 0.44. That supports a large change's direction, and not its size. The other quantities are unchecked. No measured shift was compared for Nb. No measured shift was compared for Tb.", "limits": "There is no silicon channel, gate metal or fixed charge, and the layer was put at the interface by hand. The potentials have no explicit long-range electrostatics. PET-MAD's energies favour large dipoles more than r²SCAN's do, so it probably exaggerates differences between layers. The slab's free faces can set its gap. The melt's height is fixed by an assumed volume for each oxide, which the added thickness mostly repeats.", "note": "This is one small glass. Its step scatters from glass to glass by 0.6 to 1.2 V, depending on the layer, so only the mean of many is a prediction. A state's shares are as our DFT code divides it among the atoms, and another division would give other shares.", "caution": "Some of these results are doubtful; see the notes after them.", "zero_of_the_shifts": "The blank only adds HfO₂ to HfO₂, which should shift nothing, yet its vacuum step lies 0.26 ± 0.05 V from that of the stack with no layer, for an unknown cause. So the zero of these shifts is unsure by about that much, and those from the blank were mostly more negative than the measured ones. This layer's mean shift is negative from the blank and positive from the stack with no layer, so the calculation doesn't show which way it moves a threshold.", "threshold_shift_of_all_cells_V": {"mean": -0.138, "standard_error": 0.072, "cells": 128, "mean_from_the_stack_with_no_layer": 0.127}, "r2SCAN": {"vacuum_step_hafnia_less_silica_eV": -1.168, "slab_gap_eV": 3.642, "highest_filled_state_shares": {"O": 0.93, "Si": 0.04, "Hf": 0.01, "Tb": 0.02, "Nb": 0.0}, "lowest_empty_state_shares": {"O": 0.33, "Si": 0.01, "Hf": 0.02, "Tb": 0.02, "Nb": 0.62}, "threshold_shift_V": -0.69, "largest_force_left_eV_per_angstrom": 0.115, "dopants": {"Nb": {"effective_coordination_number": 4.98, "oxygen_bond_angstrom": 1.944, "share_of_its_oxygens_on_Si": 0.15, "share_of_its_oxygens_on_Hf": 0.6}, "Tb": {"effective_coordination_number": 4.6, "oxygen_bond_angstrom": 2.232, "share_of_its_oxygens_on_Si": 0.56, "share_of_its_oxygens_on_Hf": 0.22}}, "Si_O_Si_bridges": 43, "oxygens_on_one_Si": 10, "O_O_bonds": 0}, "structure_from_the_learned_potentials": {"cell_angstrom": [10.5, 10.5, 30.0], "elements": "O O Si O Si O O O O O Si Si O O O O O O O Si O O Si O O O O O Si O O O O Si O Si O Si O O Si O O O Si O O O Si O Si Si Si Si Si O O O O O O O O O Si Si Si Si O Si O Si Hf O O O Hf Hf O O O O O O Hf Hf O O O O O O O O O O O O O O O Hf Hf O O Hf Hf O O Hf Hf O O O Hf O O Hf Hf Hf O Hf O O O O O Hf O O Hf Hf O Hf O O O O Hf Hf O O Hf Hf O O O O O Tb O O O O Tb O Nb O O Nb Nb Nb O Tb O Tb O O", "tags": "000100110111100000111011001101010000010101100100101111111100111110000000112212212121222121111221222222112111122221221122112121122211211112121112111111111111111111111111", "positions_angstrom": [[3.497, 2.172, 6.469], [4.709, 10.22, 8.796], [0.591, 2.062, 8.831], [7.404, 2.58, 9.408], [2.102, 1.363, 6.479], [1.678, 7.81, 5.372], [0.861, 2.227, 10.425], [2.72, 6.081, 14.872], [9.574, 1.588, 8.488], [8.56, 0.856, 10.842], [6.04, 3.383, 9.34], [9.692, 4.578, 13.384], [5.395, 3.767, 10.761], [1.025, 2.388, 5.814], [9.637, 4.157, 6.562], [4.038, 8.484, 6.024], [7.383, 0.137, 8.438], [5.687, 0.768, 6.629], [4.655, 8.374, 10.769], [5.042, 5.12, 11.549], [0.166, 5.979, 10.332], [10.448, 8.305, 9.104], [5.069, 9.9, 10.418], [8.483, 5.17, 12.452], [1.365, 6.654, 7.752], [8.922, 6.267, 8.183], [8.432, 7.232, 10.641], [2.29, 7.759, 10.056], [2.509, 8.99, 6.13], [7.662, 7.439, 13.301], [2.26, 10.498, 5.604], [4.286, 0.38, 11.426], [4.19, 7.248, 8.4], [8.236, 1.189, 9.306], [9.948, 6.637, 5.837], [6.011, 10.142, 7.771], [7.526, 5.428, 6.143], [3.854, 7.308, 9.945], [5.747, 3.474, 6.544], [4.269, 10.245, 14.031], [4.978, 2.168, 7.084], [6.25, 6.132, 11.517], [6.457, 0.891, 12.83], [4.911, 2.234, 8.727], [9.001, 5.64, 6.691], [1.314, 3.75, 16.899], [5.216, 6.1, 6.504], [1.629, 1.094, 8.028], [0.974, 2.467, 12.041], [0.963, 3.523, 8.191], [3.994, 9.477, 15.433], [9.596, 6.903, 9.548], [4.834, 0.791, 12.92], [3.449, 3.566, 13.494], [7.759, 6.575, 11.98], [3.793, 5.886, 10.728], [4.357, 4.825, 12.963], [0.399, 5.65, 13.534], [6.573, 4.87, 8.597], [2.074, 9.091, 7.682], [8.651, 9.973, 12.937], [6.622, 9.812, 10.863], [1.208, 1.107, 12.809], [4.27, 2.229, 13.256], [7.598, 0.093, 11.944], [6.244, 4.941, 6.99], [4.938, 7.596, 7.032], [1.471, 7.997, 8.677], [6.199, 8.6, 7.304], [1.042, 6.544, 6.153], [1.518, 5.007, 5.869], [0.704, 3.779, 6.589], [6.023, 9.019, 17.248], [10.235, 10.187, 18.772], [6.316, 6.505, 22.813], [9.816, 3.982, 22.624], [6.437, 3.63, 20.608], [8.066, 5.389, 23.105], [8.062, 9.268, 24.559], [6.3, 4.643, 15.379], [6.316, 3.98, 22.622], [8.071, 2.616, 20.552], [2.816, 6.504, 22.815], [6.008, 10.329, 18.821], [4.566, 5.39, 23.105], [1.064, 0.142, 23.091], [8.069, 6.83, 24.625], [8.058, 5.76, 17.188], [9.815, 1.261, 22.805], [4.477, 5.076, 20.938], [8.076, 10.278, 20.993], [10.22, 2.381, 18.813], [4.756, 2.562, 20.194], [4.563, 9.269, 24.563], [4.566, 6.829, 24.628], [7.841, 9.032, 16.62], [6.313, 9.233, 22.61], [4.564, 4.016, 24.574], [9.816, 6.507, 22.804], [4.564, 1.574, 24.62], [9.816, 9.236, 22.608], [6.317, 7.979, 24.196], [1.097, 6.442, 19.201], [4.516, 10.385, 20.935], [2.816, 9.23, 22.609], [8.112, 6.291, 19.13], [9.791, 3.633, 20.516], [6.324, 4.932, 19.026], [10.36, 10.488, 15.772], [1.065, 5.39, 23.104], [9.816, 7.977, 24.19], [1.066, 4.016, 24.576], [1.065, 1.573, 24.622], [2.453, 8.914, 15.501], [2.816, 7.979, 24.196], [2.815, 1.256, 22.804], [9.816, 7.622, 18.685], [6.318, 9.179, 20.524], [9.816, 2.723, 24.203], [6.315, 2.722, 24.202], [1.294, 8.045, 13.208], [4.342, 1.139, 18.703], [8.064, 4.015, 24.578], [8.099, 5.159, 20.929], [2.814, 3.98, 22.62], [6.141, 7.546, 18.582], [0.976, 10.439, 20.975], [4.564, 0.14, 23.09], [1.061, 6.828, 24.626], [6.315, 1.257, 22.807], [9.723, 9.047, 20.444], [2.805, 3.702, 20.485], [8.065, 1.574, 24.624], [4.497, 6.282, 19.25], [1.014, 7.914, 20.626], [4.938, 2.581, 17.396], [1.109, 5.122, 20.92], [1.064, 9.268, 24.562], [9.745, 9.174, 16.99], [8.065, 0.143, 23.09], [10.113, 7.714, 15.571], [2.699, 5.008, 18.956], [2.902, 8.973, 20.483], [2.815, 2.722, 24.2], [7.975, 7.875, 20.417], [1.452, 6.395, 16.992], [9.857, 5.043, 18.996], [4.682, 7.848, 20.67], [7.651, 3.042, 17.411], [9.616, 3.876, 17.035], [4.452, 5.411, 17.278], [3.127, 3.672, 15.05], [2.656, 10.367, 18.993], [2.886, 7.532, 18.983], [7.764, 6.279, 15.109], [1.059, 2.519, 20.91], [1.418, 7.364, 14.979], [2.566, 2.282, 18.947], [2.178, 3.618, 12.389], [2.672, 4.895, 16.534], [6.137, 4.02, 17.079], [1.041, 1.168, 19.434], [4.404, 10.367, 16.768], [1.576, 6.154, 11.839], [5.077, 8.268, 15.646], [0.09, 10.043, 13.691], [10.153, 3.223, 12.635], [9.132, 4.457, 14.903]]}, "structure_after_r2SCAN": {"cell_angstrom": [10.5, 10.5, 30.0], "elements": "O O Si O Si O O O O O Si Si O O O O O O O Si O O Si O O O O O Si O O O O Si O Si O Si O O Si O O O Si O O O Si O Si Si Si Si Si O O O O O O O O O Si Si Si Si O Si O Si Hf O O O Hf Hf O O O O O O Hf Hf O O O O O O O O O O O O O O O Hf Hf O O Hf Hf O O Hf Hf O O O Hf O O Hf Hf Hf O Hf O O O O O Hf O O Hf Hf O Hf O O O O Hf Hf O O Hf Hf O O O O O Tb O O O O Tb O Nb O O Nb Nb Nb O Tb O Tb O O", "tags": "000100110111100000111011001101010000010101100100101111111100111110000000112212212121222121111221222222112111122221221122112121122211211112121112111111111111111111111111", "positions_angstrom": [[3.497, 2.172, 6.469], [4.709, 10.22, 8.796], [0.591, 2.062, 8.831], [7.419, 2.59, 9.372], [2.102, 1.363, 6.479], [1.678, 7.81, 5.372], [0.92, 2.165, 10.403], [2.666, 6.023, 14.834], [9.574, 1.588, 8.488], [8.505, 0.858, 10.849], [6.047, 3.37, 9.316], [9.602, 4.591, 13.254], [5.378, 3.703, 10.738], [1.025, 2.388, 5.814], [9.637, 4.157, 6.562], [4.038, 8.484, 6.024], [7.383, 0.137, 8.438], [5.687, 0.768, 6.629], [4.589, 8.37, 10.786], [5.011, 5.089, 11.44], [0.062, 5.946, 10.314], [10.448, 8.305, 9.104], [5.074, 9.871, 10.401], [8.405, 5.35, 12.438], [1.365, 6.654, 7.752], [8.922, 6.267, 8.183], [8.386, 7.348, 10.586], [2.264, 7.711, 10.051], [2.509, 8.99, 6.13], [7.231, 7.463, 13.18], [2.26, 10.498, 5.604], [4.339, 0.415, 11.366], [4.19, 7.248, 8.4], [8.236, 1.189, 9.306], [9.948, 6.637, 5.837], [6.011, 10.142, 7.771], [7.526, 5.428, 6.143], [3.833, 7.294, 9.935], [5.747, 3.474, 6.544], [4.116, 10.278, 13.912], [4.978, 2.168, 7.084], [6.223, 6.083, 11.254], [6.495, 0.697, 12.874], [4.911, 2.234, 8.727], [9.001, 5.64, 6.691], [1.072, 3.495, 16.545], [5.216, 6.1, 6.504], [1.629, 1.094, 8.028], [0.968, 2.48, 11.998], [0.963, 3.523, 8.191], [3.729, 9.41, 15.226], [9.563, 6.937, 9.533], [4.867, 0.768, 12.877], [3.509, 3.539, 13.409], [7.613, 6.699, 11.857], [3.759, 5.829, 10.632], [4.357, 4.857, 12.884], [0.34, 5.592, 13.557], [6.573, 4.87, 8.597], [2.074, 9.091, 7.682], [8.743, 9.753, 12.772], [6.626, 9.721, 10.816], [1.12, 1.177, 12.861], [4.424, 2.268, 13.156], [7.622, -0.044, 11.916], [6.244, 4.941, 6.99], [4.938, 7.596, 7.032], [1.471, 7.997, 8.677], [6.199, 8.6, 7.304], [1.042, 6.544, 6.153], [1.518, 5.007, 5.869], [0.704, 3.779, 6.589], [5.754, 8.871, 16.993], [9.921, 10.047, 18.553], [5.974, 6.336, 22.522], [9.474, 3.813, 22.332], [6.108, 3.438, 20.338], [7.724, 5.221, 22.814], [7.72, 9.1, 24.268], [5.957, 4.233, 15.085], [5.974, 3.812, 22.33], [7.744, 2.434, 20.276], [2.474, 6.336, 22.523], [5.732, 10.139, 18.59], [4.223, 5.222, 22.814], [0.722, -0.027, 22.8], [7.727, 6.661, 24.334], [7.644, 5.587, 16.857], [9.473, 1.093, 22.514], [4.127, 4.922, 20.641], [7.745, 10.09, 20.706], [9.923, 2.23, 18.55], [4.396, 2.391, 20.034], [4.221, 9.101, 24.271], [4.224, 6.66, 24.337], [7.563, 9.019, 16.41], [5.971, 9.064, 22.318], [4.222, 3.847, 24.283], [9.474, 6.339, 22.512], [4.222, 1.405, 24.328], [9.474, 9.067, 22.316], [5.974, 7.811, 23.904], [0.736, 6.274, 18.908], [4.161, 10.229, 20.608], [2.474, 9.062, 22.317], [7.776, 6.117, 18.819], [9.449, 3.469, 20.235], [6.036, 4.736, 18.772], [10.042, 10.624, 15.67], [0.723, 5.221, 22.812], [9.474, 7.809, 23.899], [0.724, 3.847, 24.284], [0.723, 1.405, 24.33], [2.176, 8.901, 15.186], [2.474, 7.81, 23.905], [2.473, 1.088, 22.512], [9.471, 7.467, 18.396], [6.01, 8.962, 20.242], [9.474, 2.555, 23.912], [5.973, 2.554, 23.91], [1.284, 7.87, 12.95], [4.027, 0.888, 18.572], [7.722, 3.847, 24.286], [7.784, 4.984, 20.641], [2.472, 3.812, 22.329], [5.846, 7.376, 18.322], [0.655, 10.268, 20.708], [4.222, -0.028, 22.798], [0.719, 6.66, 24.334], [5.973, 1.088, 22.516], [9.38, 8.871, 20.17], [2.483, 3.523, 20.203], [7.723, 1.405, 24.332], [4.191, 6.111, 18.969], [0.673, 7.741, 20.334], [4.708, 2.375, 17.326], [0.772, 4.955, 20.608], [0.722, 9.1, 24.27], [9.459, 9.164, 16.736], [7.723, -0.025, 22.799], [10.058, 7.911, 15.277], [2.365, 4.806, 18.62], [2.548, 8.772, 20.2], [2.473, 2.554, 23.908], [7.649, 7.674, 20.149], [1.048, 6.164, 16.717], [9.509, 4.874, 18.688], [4.347, 7.681, 20.39], [7.401, 2.82, 17.142], [9.377, 3.664, 16.761], [4.228, 5.222, 17.052], [3.08, 3.575, 14.929], [2.296, 10.158, 18.722], [2.553, 7.324, 18.704], [7.275, 5.903, 14.746], [0.731, 2.35, 20.659], [1.252, 7.191, 14.727], [2.267, 2.089, 18.705], [2.216, 3.587, 12.318], [2.398, 4.723, 16.382], [5.869, 3.768, 16.86], [0.726, 1.006, 19.189], [4.108, 10.224, 16.606], [1.565, 5.998, 11.734], [4.781, 8.172, 15.393], [0.137, 9.965, 13.701], [10.144, 3.369, 12.357], [8.898, 4.271, 14.66]]}, "notes_on_the_results": {"known_limit": "Where our DFT code holds a lanthanide's 4f shell in the core, it uses pslibrary's PAW files with an added f projector. That projector was set by agreement with VASP, so a repeat in VASP isn't wholly independent. "}, "run_times": ["melt and quench of 2 cells with the learned potential PET-MAD, 64 runs (168 atoms): 2,110 to 5,756 s each on 4 vCPUs (AMD EPYC, Intel Xeon).", "r²SCAN relaxation in our DFT code, 128 runs (168 atoms): 141 to 1,227 s each on 16 vCPUs (AMD EPYC, Intel Xeon).", "HSE06 single point in our DFT code, 4 runs (168 atoms): 643 to 1,823 s each on 16 vCPUs (AMD EPYC, Intel Xeon)."]}